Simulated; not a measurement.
{"formula": "AgBiP2Se6", "space_group": "R-3", "property": "relaxed structure and ground state", "method": {"name": "PBEsol", "program": "dft", "in_general": "The crystal is relaxed with density functional theory in a plane-wave PAW code, using PBEsol, a GGA functional, with spin. DFT starts from a learned potential's guess (PET-MAD or PET-OMat) where that lies near the starting structure, and from the starting structure too where the guess goes far. A few collinear magnetic orders are tried wherever a moment survives, and the relaxation keeps the starting symmetry unless such an order lowers it. All this is at 0 K, for perfectly ordered crystals, without zero-point energy, spin–orbit coupling, a Hubbard U or long-range dispersion forces.", "caveats": ["Spin–orbit coupling, which is left out, may narrow or close this gap. In our tests on 266 insulators with bismuth, pooled over methods from PBE and r²SCAN to hybrids and G₀W₀, it took 0.45 eV off the gap in the median, and up to 1.7."]}, "values": {"volume_Å3_per_atom": 25.19, "density_g_per_cm3": 5.62, "formation_energy_eV_per_atom": -0.172, "band_gap_eV": 1.16, "least_direct_gap_eV": 1.36, "magnetic_order": "none"}, "structure": {"cell": {"a": 6.604, "c": 40.013}, "sites": [["Ag", "6c", 0, 0, 0.097], ["Bi", "6c", 0, 0, 0.4114], ["P", "6c", 0, 0, 0.2226], ["P", "6c", 0, 0, 0.2792], ["Se", "18f", 0.0133, 0.3909, 0.6266], ["Se", "18f", 0.0041, 0.6399, 0.8715]], "relaxed_in": "PBEsol", "starting_structure": "a measured one from the Crystallography Open Database", "before_relaxation": {"space_group": "R-3", "cell": {"a": 6.652, "c": 39.615}, "sites": [["Ag", "6c", 0, 0, 0.0944], ["Bi", "6c", 0, 0, 0.412], ["P", "6c", 0, 0, 0.2221], ["P", "6c", 0, 0, 0.279], ["Se", "18f", 0.0012, 0.3761, 0.6278], ["Se", "18f", 0.0098, 0.6437, 0.8712]]}}, "measured": ["Measured at an unlisted temperature: a = 6.652 Å and c = 39.615 Å (Gave et al., Inorganic Chemistry, 2005; COD 4327327). The relaxed volume is 0.5% smaller. In the measured cell, the relaxed fractional coordinates put every atom within 0.11 Å of its measured place."], "notes_on_the_results": {"notes": ["Relaxed AgBiP₂Se₆: space group R-3, 20 atoms in the primitive cell, 25.19 Å³ per atom, 5.62 g/cm³", "Neighbours: Ag has 6 Se (3 at 2.70 and 3 at 3.02 Å) [AgSe₆ octahedron, uneven bonds, angles 69 to 100°]. Bi has 6 Se (3 at 2.94 and 3 at 2.96 Å) [BiSe₆ octahedron, angles 78 to 96°]. P1 has 3 Se at 2.21 Å and 1 P at 2.26 Å. P2 has 3 Se at 2.20 Å and 1 P at 2.26 Å. Se1 has 1 P at 2.20 Å, 1 Bi at 2.96 Å and 1 Ag at 3.02 Å. Se2 has 1 P at 2.21 Å, 1 Ag at 2.70 Å and 1 Bi at 2.94 Å. The shortest Ag–Bi distance is 3.89 Å.", "The strongest bonds, judged by their lengths, form layers, and the shortest contact between those is Se–Se at 3.73 Å.", "DFT ends in this structure both from the starting structure and from a learned potential's guess.", "Formation energy: −0.172 eV per atom, from fcc Ag (space group Fm-3m), rhombohedral Bi (space group R-3m), black P (space group Cmce; measured enthalpies usually start from red P or else from white P, which lies higher) and trigonal Se (space group P3_121).", "Magnetism: no moments survive from a start with parallel spins.", "Band gap (PBEsol): 1.16 eV, indirect, from a point near k = (0.14, 0.14, 0) to Γ. At their nearest, the two edges' k-points lie 0.27 Å⁻¹ apart. The least direct gap is 1.36 eV, at Γ. Spin–orbit coupling, which is left out, may narrow or close this gap. In our tests on 266 insulators with bismuth, pooled over methods from PBE and r²SCAN to hybrids and G₀W₀, it took 0.45 eV off the gap in the median, and up to 1.7. Here k is in the reciprocal axes of the conventional cell."]}, "run_times": {"this_calculation": ["PBEsol single point, 2 runs (20 atoms, 25 k-points, spin-polarised): 13 s each on 4 vCPUs (AMD EPYC).", "PBEsol relaxation, 3 runs (20 atoms): from 14 s (16 k-points, 5 steps) to 28 s (25 k-points, 10 steps) on 4 vCPUs (AMD EPYC), summing to 56 s.", "PBEsol relaxation (20 atoms, 98 k-points, 2 steps): 7 s on 16 vCPUs (AMD EPYC).", "PBEsol single point with band energies, 2 runs (20 atoms, 25 k-points): 11 s (bands at 63 k-points) and 22 s (bands at 33 k-points) on 16 vCPUs.", "PBEsol single point with band energies, 2 runs (20 atoms, 25 k-points, bands at 7 k-points): 8 to 9 s each on 4 vCPUs (AMD EPYC).", "Together these used 17 vCPU-minutes."]}}